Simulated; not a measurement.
{"title": "Ga (second layer) + Si (top layer) → Ga (top layer) + Si (second layer), on Si(001)-2×1", "sort": "direct exchange between the top two layers", "process": "epitaxy on Si from the vapour, or its doping, pretreatment or contamination", "equation": "Ga (second layer) + Si (top layer) → Ga (top layer) + Si (second layer)", "surface": "Si(001)-2×1: rows of dimers, eight to a cell. It is clean.", "series": [{"series": "direct exchange between the top two layers, as the dopant changes (crystal: Si; face: (001)-2×1; cover: none)", "what_changes": "the dopant", "here": "Ga"}, {"series": "direct exchange between the top two layers, as the crystal changes (dopant: Ga; face: (001)-2×1; cover: none)", "what_changes": "the crystal", "here": "Si"}, {"series": "direct exchange between the top two layers, as the strain changes (dopant: Ga; crystal: Si; face: (001)-2×1; cover: none)", "what_changes": "the strain", "here": "none"}, {"series": "direct exchange between the top two layers, as the top layers change (dopant: Ga; crystal: Si; face: (001)-2×1; cover: none)", "what_changes": "the top layers", "here": "the crystal's own"}], "method": {"slab": "The slab has 7 atomic layers, and was built at the bulk's r²SCAN+rVV10 lattice constants. Its lowest two layers are held, as is the underside's ending of H. The top's reconstruction and cover were chosen, and weren't tested against others. For this record DFT relaxed all but the 64 held atoms of the slab's 144 (GaSi₁₁₁H₃₂), in a periodic cell of 15.37 by 15.37 Å at 90° (2.36 nm²) that is 22.5 Å high.", "dft": "Plane-wave PAW DFT in our DFT code, with a cutoff of 510 eV (around which the plane waves fade out), the single k-point (0.25, 0.25), Gaussian smearing of 0.02 eV and a dipole correction. Structures were converged on r²SCAN+rVV10's own forces, to 0.03 eV/Å unless a doubt says otherwise, by our optimiser, in which a learned potential only chooses the next point. Each energy is then a single point with a search for lower electronic states, magnetic ones included. The values in HSE06-D3(BJ), rev-vdW-DF2 and RPBE are such single points on r²SCAN+rVV10's structures, and not those methods' own minima or saddles. RPBE has no dispersion term, so can put a state that dispersion binds, as it does a large adsorbed molecule, far too high.", "search": "Paths were searched with the potential PET-MAD (PET-MAD-S 1.6, learned from r²SCAN without spin), with D3(BJ) added. It relaxed 32 chains of images to 2 given ends, and found 32 paths, repeats included. DFT's path ran on past the finished exchange, to an end that was little or no lower, and that tail is left out. 7 of the lowest paths were then tried in DFT. The record gives one that runs downhill from the gas if there is one, and otherwise the lowest, preferring those without side reactions. Each saddle has a negative curvature in DFT, and was followed down on both sides. A lower path, or another reaction altogether, may exist.", "zero_point_terms": "They are harmonic, from the vibrations of 7 atoms at and around the reacting bonds, with all the others held. Each is for r²SCAN+rVV10's own states, and needn't suit a method whose value is between others.", "warnings": "The optimiser's points go through the program's interface for dynamics, which can warn of a trajectory's energy whenever the search jumps to an unrelated structure. A real change of electronic state at a given structure shows against its single point, and is then listed as a doubt."}, "known_errors": ["This sort of step hasn't been checked against measurements. Where 17 of our saddles' energies from the gas were set against experiments, mostly for small molecules on silicon and metals, r²SCAN+rVV10 was off by 0.38 eV on average (70% of their mean size), and too low in 16. On the same structures the error was 0.30 eV (55%) in rev-vdW-DF2, 0.28 eV (51%) in RPBE.", "In 94 random steps of this kind, a second search with two to four times the tries found a path more than 0.1 eV lower, or one with no barrier, in 6, where barriers averaged 1.0 eV. Six slower ones hadn't ended, and neither search can find a mechanism that wasn't among its routes.", "On our structures, mostly of non-metals, VASP's single points repeated 133 of r²SCAN+rVV10's barriers to 0.008 eV on average (1% of their mean size), and 159 reaction energies to 0.012 eV (1%). A finer k-mesh moved such values by under 0.01 eV on average (under 1%), and by 0.17 eV at most.", "Energies are electronic ones, extrapolated to no smearing, with no zero-point, thermal or entropy terms and no spin–orbit coupling. They hold for this slab and coverage, and the slab's size wasn't varied for this case."], "doubts": ["Some of these results are doubtful; see the notes after them."], "reacting_bonds": {"site_and_mechanism": "the two bonded atoms swap places directly, with no adatom or vacancy to help"}, "outcome": "5 saddles were found on the path.", "values": [{"quantity": "barrier", "definition": "The energy of saddle 1 less that of the surface before the step. It's the path's largest rise from a minimum to a later saddle. In HSE06-D3(BJ), another of the path's saddles or minima gives a larger value, which is the one given.", "eV": {"r²SCAN+rVV10": 1.3, "HSE06-D3(BJ)": 1.46, "rev-vdW-DF2": 1.03, "RPBE": 0.93}, "agreement": "The slab's 3 methods with dispersion span 0.43 eV, or 33% of r²SCAN+rVV10's value.", "zero_point_term_to_add_eV": {"r²SCAN+rVV10": -0.04}}, {"quantity": "reverse barrier", "definition": "The energy of saddle 1 less that of the path's end. It's the largest such rise on the way back from the path's end. In HSE06-D3(BJ), another of the path's saddles or minima gives a larger value, which is the one given.", "eV": {"r²SCAN+rVV10": 1.87, "HSE06-D3(BJ)": 2.03, "rev-vdW-DF2": 1.54, "RPBE": 1.5}, "agreement": "The slab's 3 methods with dispersion span 0.49 eV, or 26% of r²SCAN+rVV10's value.", "zero_point_term_to_add_eV": {"r²SCAN+rVV10": -0.05}}, {"quantity": "reaction energy", "definition": "The energy of the path's end less that of the surface before the step. It's negative where the step releases energy. The product is the minimum in which this path ends, and may not be the lowest.", "eV": {"r²SCAN+rVV10": -0.57, "HSE06-D3(BJ)": -0.57, "rev-vdW-DF2": -0.51, "RPBE": -0.57}, "agreement": "The slab's 3 methods with dispersion agree on the sign, and span 0.06 eV, or 11% of r²SCAN+rVV10's value. RPBE, without dispersion, has the same sign as r²SCAN+rVV10.", "zero_point_term_to_add_eV": {"r²SCAN+rVV10": 0.01}}, {"quantity": "reaction energy to the lowest product found", "definition": "The same equation's energy, to the lowest product of a separate search over sites and conformers, which was built by rule and relaxed by DFT. No path to that product was calculated. This case's series take this value. In it Ga23 is bonded to Si19, Si7 and Si8; Si7 is bonded to Si11, Si38, Ga23 and Si39.", "eV": {"r²SCAN+rVV10": -0.66, "HSE06-D3(BJ)": -0.65, "rev-vdW-DF2": -0.6, "RPBE": -0.64}, "agreement": "The slab's 3 methods with dispersion agree on the sign, and span 0.06 eV, or 9% of r²SCAN+rVV10's value. RPBE, without dispersion, has the same sign as r²SCAN+rVV10."}], "rate_constants": {"about": "log₁₀ of rates in s⁻¹ over one saddle at one site, by harmonic transition-state theory. Each takes its method's energies, and r²SCAN+rVV10's quantum vibrations of the atoms that the zero-point terms cover, with those under 50 cm⁻¹ raised to that. The spread is that of the methods with dispersion. It isn't the whole error, since tunnelling, other paths, anharmonic motion and the other atoms' entropy are left out. None is given where a barrier is too low for the theory, or from a molecule that the method binds by under 3kT. They haven't been checked against measurements, and aren't rates of growth or etching.", "tables": [{"of": "From the surface before the step over saddle 1. In HSE06-D3(BJ) another saddle or minimum gives a larger rise, so there the step is probably slower.", "rates": [{"celsius": 400, "log10_per_second": {"r²SCAN+rVV10": 3.7, "HSE06-D3(BJ)": 2.9, "rev-vdW-DF2": 5.8, "RPBE": 6.5}, "spread_in_decades": 2.9}, {"celsius": 600, "log10_per_second": {"r²SCAN+rVV10": 5.9, "HSE06-D3(BJ)": 5.3, "rev-vdW-DF2": 7.5, "RPBE": 8.1}, "spread_in_decades": 2.2}, {"celsius": 800, "log10_per_second": {"r²SCAN+rVV10": 7.3, "HSE06-D3(BJ)": 6.8, "rev-vdW-DF2": 8.6, "RPBE": 9.1}, "spread_in_decades": 1.8}, {"celsius": 1000, "log10_per_second": {"r²SCAN+rVV10": 8.3, "HSE06-D3(BJ)": 7.9, "rev-vdW-DF2": 9.4, "RPBE": 9.8}, "spread_in_decades": 1.5}]}, {"of": "Backwards from the path's end over saddle 1. In HSE06-D3(BJ) another saddle or minimum gives a larger rise, so there the step is probably slower.", "rates": [{"celsius": 400, "log10_per_second": {"r²SCAN+rVV10": -0.1, "HSE06-D3(BJ)": -0.9, "rev-vdW-DF2": 2.4, "RPBE": 2.7}, "spread_in_decades": 3.3}, {"celsius": 600, "log10_per_second": {"r²SCAN+rVV10": 3.1, "HSE06-D3(BJ)": 2.5, "rev-vdW-DF2": 5.0, "RPBE": 5.2}, "spread_in_decades": 2.5}, {"celsius": 800, "log10_per_second": {"r²SCAN+rVV10": 5.1, "HSE06-D3(BJ)": 4.6, "rev-vdW-DF2": 6.7, "RPBE": 6.8}, "spread_in_decades": 2.1}, {"celsius": 1000, "log10_per_second": {"r²SCAN+rVV10": 6.5, "HSE06-D3(BJ)": 6.0, "rev-vdW-DF2": 7.8, "RPBE": 7.9}, "spread_in_decades": 1.8}]}]}, "notes": ["HSE06-D3(BJ)'s values are less sure, since the program warned of the surface before the step, saddle 1, saddle 2, intermediate 2, saddle 3, intermediate 3, saddle 4, saddle 5 and the path's end (dispersion reference change, gap may close).", "rev-vdW-DF2's values are less sure, since the program warned of saddle 2 (unconfirmed state).", "RPBE's values are less sure, since the program warned of saddle 2 (unconfirmed state)."], "states": {"about": "All of these are r²SCAN+rVV10's, unless a key names another method. An atom's number is its place in the cell, and a bonded neighbour is any atom within about 1.3 times the sum of the covalent radii, which at a saddle can be a mere contact. Energies count from the surface before the step, with any arriving gas far away. An imaginary wavenumber is from DFT's curvature along a direction that the optimiser's model gave, so its size is a lower limit. Bader's charges are left out where their basins were doubtful, and on a slab with covalent bonds between like atoms, where their signs can mislead. Löwdin's are on another scale, and are too positive by the electrons that their orbitals miss, as their mean shows. Atoms' moments are Hirshfeld's. A slab's gap and edges are those of the whole thin slab at its k-points, surface states and underside included, so they aren't the material's own. Those points omit Γ, so they can overstate even the slab's gap, and serve only to compare states. The dipole is the whole cell's, and is positive where its positive end is on top.", "in_order": [{"state": "the surface before the step", "is": "a minimum", "energy_eV": 0.0, "bonded_neighbours_Å": {"Ga23": "Si11 2.34, Si7 2.36, Si38 2.38, Si39 2.56", "Si11": "Ga23 2.34, Si27 2.34, Si12 2.35"}, "loewdin_charges_e": {"Ga23": -0.2, "Si11": 0.23, "mean of all atoms": 0.04}, "moments_muB": {"cell": 1.0, "Si7": 0.43, "Si12": 0.11}, "gap_eV": {"r²SCAN+rVV10": 0.49, "HSE06-D3(BJ)": 0.77}, "band_edges_from_the_vacuum_eV": {"r²SCAN+rVV10": {"highest_filled": -5.22, "lowest_empty": -4.72}, "HSE06-D3(BJ)": {"highest_filled": -5.35, "lowest_empty": -4.58}}, "dipole_e_Å": -0.23}, {"state": "the path's start", "is": "a minimum", "energy_eV": -0.01}, {"state": "saddle 1", "is": "a saddle", "energy_eV": 1.3, "imaginary_wavenumber_per_cm": 129, "bonded_neighbours_Å": {"Ga23": "Si11 2.29, Si7 2.31", "Si11": "Ga23 2.29, Si27 2.42, Si39 2.42, Si38 2.69, Si12 2.76"}, "loewdin_charges_e": {"Ga23": 0.18, "Si11": 0.05, "mean of all atoms": 0.04}, "moments_muB": {"cell": 1.0, "Si12": 0.32, "Si8": 0.13}, "gap_eV": {"r²SCAN+rVV10": 0.29, "HSE06-D3(BJ)": 0.53}, "dipole_e_Å": -0.22, "other_bonds_since_the_reactants": "Si11–Si38 and Si11–Si39 formed, and Ga23–Si38 and Ga23–Si39 parted"}, {"state": "intermediate 1", "is": "a minimum", "energy_eV": 0.95, "other_bonds_since_the_reactants": "Si11–Si38, Si11–Si39 and Si12–Ga23 formed, and Si11–Si12 and Ga23–Si38 parted"}, {"state": "saddle 2", "is": "a saddle", "energy_eV": 1.28, "imaginary_wavenumber_per_cm": 75, "bonded_neighbours_Å": {"Ga23": "Si11 2.47, Si12 2.47, Si7 2.59, Si24 2.87", "Si11": "Si39 2.38, Si38 2.40, Si27 2.68, Ga23 2.47"}, "loewdin_charges_e": {"Ga23": 0.17, "Si11": 0.02, "mean of all atoms": 0.04}, "moments_muB": {"cell": 1.0, "Si15": 0.29, "Si8": 0.18, "Si16": -0.18, "Si3": 0.14}, "gap_eV": {"r²SCAN+rVV10": 0.32, "HSE06-D3(BJ)": 0.53}, "dipole_e_Å": -0.19, "other_bonds_since_the_reactants": "Si11–Si38, Si11–Si39, Si12–Ga23 and Ga23–Si24 formed, and Si11–Si12, Ga23–Si38 and Ga23–Si39 parted"}, {"state": "intermediate 2", "is": "a minimum", "energy_eV": -0.47, "bonded_neighbours_Å": {"Ga23": "Si11 2.40, Si27 2.42, Si12 2.43", "Si11": "Si7 2.37, Si39 2.37, Si38 2.38, Ga23 2.40"}, "loewdin_charges_e": {"Ga23": 0.07, "Si11": 0.02, "mean of all atoms": 0.04}, "moments_muB": {"cell": 1.0, "Si16": 0.41}, "gap_eV": {"r²SCAN+rVV10": 0.44, "HSE06-D3(BJ)": 0.73}, "dipole_e_Å": -0.25, "other_bonds_since_the_reactants": "Si7–Si11, Si11–Si38, Si11–Si39, Si12–Ga23 and Ga23–Si27 formed, and Si7–Ga23, Si11–Si12, Si11–Si27, Ga23–Si38 and Ga23–Si39 parted"}, {"state": "saddle 3", "is": "a saddle", "energy_eV": -0.44, "imaginary_wavenumber_per_cm": 121, "bonded_neighbours_Å": {"Ga23": "Si11 2.38, Si27 2.39, Si12 2.42", "Si11": "Si39 2.37, Si7 2.37, Si38 2.38, Ga23 2.38"}, "loewdin_charges_e": {"Ga23": 0.08, "Si11": 0.03, "mean of all atoms": 0.04}, "moments_muB": {"cell": 1.0, "Si16": 0.29, "Si12": 0.27}, "gap_eV": {"r²SCAN+rVV10": 0.37, "HSE06-D3(BJ)": 0.56}, "dipole_e_Å": -0.23, "other_bonds_since_the_reactants": "Si7–Si11, Si11–Si38, Si11–Si39, Si12–Ga23 and Ga23–Si27 formed, and Si7–Ga23, Si11–Si12, Si11–Si27, Ga23–Si38 and Ga23–Si39 parted"}, {"state": "intermediate 3", "is": "a minimum", "energy_eV": -0.52, "bonded_neighbours_Å": {"Ga23": "Si11 2.36, Si27 2.37, Si12 2.41", "Si11": "Ga23 2.36, Si7 2.37, Si38 2.37, Si39 2.38"}, "loewdin_charges_e": {"Ga23": 0.08, "Si11": 0.03, "mean of all atoms": 0.04}, "moments_muB": {"cell": 1.0, "Si12": 0.56}, "gap_eV": {"r²SCAN+rVV10": 0.54, "HSE06-D3(BJ)": 0.9}, "dipole_e_Å": -0.22, "other_bonds_since_the_reactants": "Si7–Si11, Si11–Si38, Si11–Si39, Si12–Ga23 and Ga23–Si27 formed, and Si7–Ga23, Si11–Si12, Si11–Si27, Ga23–Si38 and Ga23–Si39 parted"}, {"state": "saddle 4", "is": "a saddle", "energy_eV": -0.46, "imaginary_wavenumber_per_cm": 152, "bonded_neighbours_Å": {"Ga23": "Si11 2.36, Si27 2.36, Si12 2.42", "Si11": "Ga23 2.36, Si7 2.37, Si38 2.37, Si39 2.38"}, "loewdin_charges_e": {"Ga23": 0.09, "Si11": 0.03, "mean of all atoms": 0.04}, "moments_muB": {"cell": 1.0, "Si12": 0.55, "Si16": -0.28, "Si15": 0.28}, "gap_eV": {"r²SCAN+rVV10": 0.37, "HSE06-D3(BJ)": 0.68}, "dipole_e_Å": -0.18, "other_bonds_since_the_reactants": "Si7–Si11, Si11–Si38, Si11–Si39, Si12–Ga23 and Ga23–Si27 formed, and Si7–Ga23, Si11–Si12, Si11–Si27, Ga23–Si38 and Ga23–Si39 parted"}, {"state": "intermediate 4", "is": "a minimum", "energy_eV": -0.51, "other_bonds_since_the_reactants": "Si7–Si11, Si11–Si38, Si11–Si39, Si12–Ga23 and Ga23–Si27 formed, and Si7–Ga23, Si11–Si12, Si11–Si27, Ga23–Si38 and Ga23–Si39 parted"}, {"state": "saddle 5", "is": "a saddle", "energy_eV": -0.5, "imaginary_wavenumber_per_cm": 91, "bonded_neighbours_Å": {"Ga23": "Si11 2.36, Si27 2.36, Si12 2.43", "Si11": "Ga23 2.36, Si7 2.37, Si38 2.37, Si39 2.37"}, "loewdin_charges_e": {"Ga23": 0.08, "Si11": 0.03, "mean of all atoms": 0.04}, "moments_muB": {"cell": 1.0, "Si12": 0.51, "Si15": 0.37, "Si16": -0.28}, "gap_eV": {"r²SCAN+rVV10": 0.45, "HSE06-D3(BJ)": 0.74}, "dipole_e_Å": -0.18, "other_bonds_since_the_reactants": "Si7–Si11, Si11–Si38, Si11–Si39, Si12–Ga23 and Ga23–Si27 formed, and Si7–Ga23, Si11–Si12, Si11–Si27, Ga23–Si38 and Ga23–Si39 parted"}, {"state": "the path's end", "is": "a minimum", "energy_eV": -0.57, "bonded_neighbours_Å": {"Ga23": "Si27 2.36, Si11 2.36, Si12 2.44", "Si11": "Ga23 2.36, Si7 2.37, Si38 2.37, Si39 2.37"}, "loewdin_charges_e": {"Ga23": 0.09, "Si11": 0.03, "mean of all atoms": 0.04}, "moments_muB": {"cell": 1.0, "Si12": 0.56}, "gap_eV": {"r²SCAN+rVV10": 0.6, "HSE06-D3(BJ)": 0.96}, "dipole_e_Å": -0.21, "other_bonds_since_the_reactants": "Si7–Si11, Si11–Si38, Si11–Si39, Si12–Ga23 and Ga23–Si27 formed, and Si7–Ga23, Si11–Si12, Si11–Si27, Ga23–Si38 and Ga23–Si39 parted"}]}, "structures": {"about": "Positions in Å of the reacting groups and the atoms that hold them, with the vacuum along +z. The slab is periodic in its plane, so two bonded atoms may be printed a cell apart. The minima and saddles are r²SCAN+rVV10's.", "the path's start": "Si7 8.36 3.58 15.34; Si11 8.51 7.48 14.50; Si12 10.80 7.69 14.91; Ga23 7.55 5.41 14.06; Si24 11.53 5.77 13.82; Si27 7.83 9.58 13.70; Si38 5.70 5.71 12.54; Si39 9.60 5.95 12.44", "saddle 1": "Si7 8.60 3.02 15.71; Si11 7.96 7.02 13.81; Si12 10.45 7.59 14.86; Ga23 7.80 5.04 14.95; Si24 11.53 5.75 13.89; Si27 7.73 9.42 13.61; Si38 5.86 5.87 12.60; Si39 9.62 5.92 12.43", "saddle 2": "Si7 8.40 4.04 15.17; Si11 7.79 6.52 13.65; Si12 11.58 7.53 15.41; Ga23 9.38 6.41 15.53; Si24 11.52 5.85 13.71; Si27 7.76 9.19 13.61; Si38 5.77 5.84 12.55; Si39 9.62 5.92 12.26", "saddle 3": "Si7 8.31 3.82 15.27; Si11 7.77 5.64 13.84; Si12 11.07 7.69 15.24; Ga23 8.71 7.62 14.75; Si24 11.47 5.86 13.81; Si27 7.70 9.58 13.82; Si38 5.77 5.76 12.56; Si39 9.58 5.75 12.32", "saddle 4": "Si7 8.29 3.80 15.27; Si11 7.75 5.60 13.83; Si12 10.94 7.68 15.06; Ga23 8.54 7.63 14.74; Si24 11.47 5.81 13.78; Si27 7.72 9.64 13.81; Si38 5.76 5.75 12.55; Si39 9.57 5.77 12.31", "saddle 5": "Si7 8.29 3.80 15.27; Si11 7.75 5.60 13.83; Si12 10.90 7.67 15.07; Ga23 8.49 7.65 14.73; Si24 11.47 5.81 13.78; Si27 7.72 9.69 13.82; Si38 5.76 5.74 12.55; Si39 9.57 5.77 12.31", "the path's end": "Si7 8.29 3.80 15.26; Si11 7.74 5.60 13.83; Si12 10.84 7.69 15.03; Ga23 8.42 7.69 14.70; Si24 11.47 5.81 13.79; Si27 7.74 9.77 13.83; Si38 5.76 5.74 12.54; Si39 9.57 5.78 12.31"}, "notes_on_the_results": {"doubts": ["In at least one state a bare dimer is flat, with opposed spins, where the clean face's are buckled. ", "The program warned of the lowest product in HSE06-D3(BJ) (dispersion reference change).", "The program warned of the electronic state or energy of saddle 2 (unconfirmed state)."]}, "run_times": ["r²SCAN+rVV10 relaxation in our DFT code, with the learned potential PET-MAD choosing the steps, 6 runs (144 atoms): 190 to 520 s each on 16 vCPUs (AMD EPYC, Intel Xeon).", "r²SCAN+rVV10 single point in our DFT code, with a search for lower electronic states, 17 runs (144 atoms): 100 to 662 s each on 16 vCPUs (AMD EPYC, Intel Xeon).", "search for the step's paths with the learned potential PET-MAD and D3(BJ) (144 atoms): 3,550 s on 16 vCPUs (AMD EPYC).", "r²SCAN+rVV10 search for saddles and their ends in our DFT code, with the learned potential PET-MAD choosing the steps (144 atoms): 20,922 s on 16 vCPUs (Intel Xeon).", "rev-vdW-DF2 single point in our DFT code, with a search for lower electronic states, 2 runs (144 atoms): 118 to 127 s each on 16 vCPUs (AMD EPYC, Intel Xeon).", "RPBE single point in our DFT code, with a search for lower electronic states, 2 runs (144 atoms): 144 to 342 s each on 16 vCPUs (Intel Xeon).", "HSE06-D3(BJ) single point in our DFT code, with a search for lower electronic states, 2 runs (144 atoms): 17 to 24 s each on one H200.", "rev-vdW-DF2 single points on 8 structures in our DFT code, with a search for lower electronic states (144 atoms): 1,537 s on 16 vCPUs (AMD EPYC).", "RPBE single points on 8 structures in our DFT code, with a search for lower electronic states (144 atoms): 1,228 s on 16 vCPUs (AMD EPYC).", "HSE06-D3(BJ) single points on 8 structures in our DFT code, with a search for lower electronic states (144 atoms): 181 s on one H200.", "r²SCAN+rVV10 force constants by finite differences in our DFT code, 9 runs (144 atoms): 927 to 1,825 s each on 16 vCPUs (AMD EPYC, Intel Xeon)."]}